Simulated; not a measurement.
{"material": "amorphous SiO₂/largely crystalline HfO₂ with an oxide layer of 75% Al and 25% Zr", "family": "dipole layers between amorphous silica and largely crystalline hafnia", "design": {"dopant": "Al", "codopant": "Zr", "share": 25}, "added_cations_1e14_per_cm2": {"Al": 5.44, "Zr": 1.81}, "method": "Learned potentials made this structure. NEP89 quenched the two films, and PET-MAD relaxed them, and then, with every mass set to 25 u, melted the middle of the stack at 5000 K, held it at 3200 K for 4.5 ps, cooled it to 1400 K in 9 ps and then to 100 K, and relaxed it. r²SCAN at 500 eV (PAW, Γ point, dipole correction) then relaxed it for up to 12 steps, towards 0.12 eV/Å. Atoms tagged 0 stayed where the potentials put them, and those tagged 2 moved as one body. The undoped stacks' and crystalline oxides' values were calculated beforehand in the DFT code, with the same PAW files. A threshold shift is the vacuum step of a blank, which is the same stack with a layer of HfO₂, less this stack's.", "check_against_measurements": "This method missed its check: for six elements, differences between mean shifts were 0.32 V off, where 0.25 was allowed and predicting no change gives 0.44. That supports a large change's direction, and not its size. The other quantities are unchecked. Measured with Al alone, in other stacks: +40 mV for each 10¹⁴/cm² (Suarez-Segovia et al., IEEE Electron Device Letters), and +0.12 V for 0.56 nm of its oxide (Zheng et al., IEEE Transactions on Electron Devices, 2022). No measured shift was compared for Zr.", "limits": "There is no silicon channel, gate metal or fixed charge, and the layer was put at the interface by hand. The potentials have no explicit long-range electrostatics. PET-MAD's energies favour large dipoles more than r²SCAN's do, so it probably exaggerates differences between layers. The slab's free faces can set its gap. The melt's height is fixed by an assumed volume for each oxide, which the added thickness mostly repeats.", "note": "This is one small glass. Its step scatters from glass to glass by 0.6 to 1.2 V, depending on the layer, so only the mean of many is a prediction. A state's shares are as the DFT code divides it among the atoms, and another division would give other shares.", "zero_of_the_shifts": "The blank only adds HfO₂ to HfO₂, which should shift nothing, yet its vacuum step lies 0.26 ± 0.05 V from that of the stack with no layer, for an unknown cause. So the zero of these shifts is unsure by about that much, and those from the blank were mostly more negative than the measured ones.", "threshold_shift_of_all_cells_V": {"mean": 0.137, "standard_error": 0.077, "cells": 126, "mean_from_the_stack_with_no_layer": 0.397}, "r2SCAN": {"vacuum_step_hafnia_less_silica_eV": -1.928, "slab_gap_eV": 4.094, "highest_filled_state_shares": {"O": 0.96, "Si": 0.02, "Hf": 0.0, "Al": 0.02, "Zr": 0.0}, "lowest_empty_state_shares": {"O": 0.39, "Si": 0.0, "Hf": 0.61, "Al": 0.0, "Zr": 0.0}, "threshold_shift_V": 0.248, "largest_force_left_eV_per_angstrom": 0.045, "dopants": {"Al": {"effective_coordination_number": 3.96, "oxygen_bond_angstrom": 1.769, "share_of_its_oxygens_on_Si": 0.43, "share_of_its_oxygens_on_Hf": 0.57}, "Zr": {"effective_coordination_number": 4.35, "oxygen_bond_angstrom": 2.029, "share_of_its_oxygens_on_Si": 0.7, "share_of_its_oxygens_on_Hf": 0.3}}, "Si_O_Si_bridges": 40, "oxygens_on_one_Si": 17, "O_O_bonds": 0}, "structure_from_the_learned_potentials": {"cell_angstrom": [10.5, 10.5, 29.0], "elements": "O O Si O O Si O Si Si O O O Si O O O O O O O O O O Si O O O O O Si Si O Si Si O O O O Si O O O O Si Si O Si Si Si O O Si Si O Si O O O Si O O O Si O Si O O Si O O O Si O O Hf O O O Hf O Hf O O O O O O Hf O O Hf O O O O O Hf O Hf O Hf O Hf O Hf Hf O Hf Hf Hf O Hf O O Hf O O Hf O Hf O Hf O O O O O O O O Hf Hf O Hf O O O O Hf O Hf O O O O O O O Al O Al O Zr O Al O Al O Zr O Al Al O O O", "tags": "101110010000011110111100011001100101111000100010100000101101001000011010121221211211122112111121122211222212222121212122112212211112111222211212111111111111111111111", "positions_angstrom": [[6.313, 6.78, 11.084], [4.267, 9.809, 8.913], [4.521, 1.322, 14.138], [1.748, 5.173, 12.045], [3.874, 9.577, 18.414], [1.011, 0.326, 6.866], [6.202, 9.382, 6.992], [10.018, 1.734, 12.245], [4.406, 6.244, 7.334], [1.91, 1.123, 5.764], [3.037, 5.492, 7.725], [6.726, 3.792, 5.305], [10.164, 8.204, 6.753], [1.199, 6.544, 9.958], [0.196, 0.414, 11.526], [2.822, 7.619, 19.31], [2.161, 9.614, 12.974], [7.624, 4.59, 7.723], [4.602, 0.836, 15.708], [7.59, 8.939, 11.642], [2.984, 1.647, 13.82], [1.908, 9.054, 10.4], [8.337, 10.475, 7.983], [10.288, 6.881, 9.294], [7.386, 8.302, 9.031], [2.05, 4.115, 9.527], [2.716, 0.732, 10.662], [5.408, 3.419, 7.586], [9.9, 5.67, 8.288], [0.992, 9.391, 16.598], [4.882, 6.291, 11.782], [10.489, 1.35, 7.571], [3.357, 1.663, 6.291], [2.2, 5.409, 10.55], [8.288, 2.269, 6.651], [5.094, 5.018, 12.783], [3.776, 5.914, 10.644], [0.582, 2.003, 15.104], [7.572, 7.715, 10.541], [9.252, 4.658, 5.801], [2.946, 2.609, 7.572], [0.332, 9.541, 6.14], [4.224, 7.446, 12.751], [2.288, 4.052, 7.9], [7.985, 3.82, 6.333], [8.599, 2.178, 9.287], [7.731, 2.582, 10.564], [4.647, 9.438, 7.372], [2.755, 10.102, 9.446], [0.233, 6.815, 6.118], [1.908, 10.267, 8.09], [6.268, 4.406, 8.576], [8.918, 1.454, 7.889], [4.84, 5.424, 5.968], [1.669, 2.589, 14.042], [10.433, 8.205, 8.367], [7.68, 9.978, 14.788], [6.682, 3.757, 10.04], [7.622, 9.087, 7.646], [9.059, 7.021, 10.41], [4.16, 0.255, 6.519], [5.475, 5.844, 8.543], [1.699, 10.228, 11.549], [4.175, 7.852, 7.125], [10.364, 5.351, 6.756], [8.543, 8.26, 6.593], [1.026, 4.237, 6.899], [5.63, 4.181, 14.07], [0.796, 2.591, 12.685], [4.233, 2.712, 5.375], [8.999, 2.83, 11.588], [5.255, 3.833, 5.99], [2.955, 6.074, 17.006], [6.668, 0.768, 23.635], [9.472, 0.528, 18.623], [6.672, 4.267, 23.645], [1.417, 0.766, 23.636], [5.252, 5.882, 18.038], [2.713, 9.508, 23.266], [5.072, 2.763, 18.072], [6.645, 5.897, 19.506], [9.438, 2.516, 21.876], [0.176, 2.508, 18.114], [5.541, 4.307, 20.16], [0.24, 9.714, 15.202], [9.11, 7.768, 23.688], [6.716, 6.014, 21.683], [9.486, 4.498, 18.228], [7.784, 3.963, 19.125], [6.713, 9.517, 21.678], [4.013, 4.358, 17.251], [0.24, 4.308, 20.045], [1.738, 6.742, 14.599], [8.533, 6.363, 18.684], [6.718, 2.524, 21.681], [6.088, 0.373, 17.625], [1.669, 5.988, 19.574], [1.465, 6.012, 21.683], [2.715, 2.511, 23.269], [6.669, 7.769, 23.637], [6.532, 9.633, 19.284], [2.664, 2.722, 17.234], [7.965, 9.514, 23.262], [4.185, 9.51, 21.876], [0.051, 0.765, 22.162], [7.966, 2.514, 23.266], [8.98, 4.235, 16.412], [7.966, 6.014, 23.268], [2.714, 6.009, 23.271], [0.05, 7.764, 22.162], [3.858, 7.762, 23.693], [3.999, 1.027, 17.731], [3.863, 4.26, 23.695], [0.361, 0.797, 20.113], [5.299, 7.762, 22.166], [0.644, 5.672, 17.821], [4.188, 6.012, 21.883], [1.625, 2.697, 19.604], [1.417, 7.761, 23.638], [0.054, 4.265, 22.166], [7.86, 1.062, 19.547], [4.195, 7.689, 17.594], [9.11, 0.762, 23.687], [9.437, 9.516, 21.87], [6.18, 8.425, 17.49], [3.858, 0.756, 23.689], [1.468, 2.521, 21.682], [5.389, 0.739, 20.064], [2.805, 4.325, 19.325], [8.526, 9.178, 18.834], [6.048, 9.752, 15.95], [5.304, 4.264, 22.17], [5.805, 7.771, 19.981], [6.425, 2.514, 19.576], [5.48, 2.563, 13.766], [4.19, 2.514, 21.882], [1.464, 9.512, 21.679], [9.113, 4.263, 23.689], [5.299, 0.762, 22.163], [2.783, 1.045, 19.448], [2.077, 9.597, 19.637], [1.421, 4.264, 23.644], [10.011, 5.302, 13.927], [9.438, 6.014, 21.879], [6.948, 1.364, 11.29], [10.447, 7.843, 16.879], [2.065, 4.051, 14.523], [1.974, 0.345, 16.78], [1.196, 5.316, 13.644], [2.285, 8.371, 16.42], [1.346, 6.734, 16.425], [0.244, 7.609, 19.962], [7.176, 0.001, 12.703], [9.054, 1.001, 13.398], [9.366, 0.264, 15.057], [4.592, 8.393, 15.523], [8.747, 4.672, 14.791], [7.188, 4.493, 14.195], [3.059, 8.226, 14.103], [4.846, 4.411, 15.478], [9.64, 7.794, 18.52], [1.157, 1.911, 16.711], [5.27, 0.003, 13.484], [9.233, 0.807, 16.712], [0.597, 9.611, 18.261]]}, "structure_after_r2SCAN": {"cell_angstrom": [10.5, 10.5, 29.0], "elements": "O O Si O O Si O Si Si O O O Si O O O O O O O O O O Si O O O O O Si Si O Si Si O O O O Si O O O O Si Si O Si Si Si O O Si Si O Si O O O Si O O O Si O Si O O Si O O O Si O O Hf O O O Hf O Hf O O O O O O Hf O O Hf O O O O O Hf O Hf O Hf O Hf O Hf Hf O Hf Hf Hf O Hf O O Hf O O Hf O Hf O Hf O O O O O O O O Hf Hf O Hf O O O O Hf O Hf O O O O O O O Al O Al O Zr O Al O Al O Zr O Al Al O O O", "tags": "101110010000011110111100011001100101111000100010100000101101001000011010121221211211122112111121122211222212222121212122112212211112111222211212111111111111111111111", "positions_angstrom": [[6.346, 6.874, 11.07], [4.267, 9.809, 8.913], [4.612, 1.563, 14.045], [1.852, 5.307, 12.012], [3.999, 9.927, 18.296], [1.011, 0.326, 6.866], [6.202, 9.382, 6.992], [10.095, 1.937, 12.159], [4.406, 6.244, 7.334], [1.91, 1.123, 5.764], [3.037, 5.492, 7.725], [6.726, 3.792, 5.305], [10.164, 8.204, 6.753], [1.227, 6.594, 9.908], [0.247, 0.587, 11.477], [2.92, 7.986, 19.203], [2.274, 9.885, 12.959], [7.624, 4.59, 7.723], [4.637, 1.095, 15.617], [7.676, 9.018, 11.618], [3.101, 1.947, 13.671], [1.917, 9.152, 10.447], [8.337, 10.475, 7.983], [10.288, 6.881, 9.294], [7.386, 8.302, 9.031], [2.081, 4.148, 9.534], [2.759, 0.841, 10.578], [5.408, 3.419, 7.586], [9.9, 5.67, 8.288], [1.091, 9.721, 16.485], [4.89, 6.429, 11.709], [10.489, 1.35, 7.571], [3.357, 1.663, 6.291], [2.252, 5.488, 10.498], [8.288, 2.269, 6.651], [5.079, 5.151, 12.695], [3.804, 6.052, 10.558], [0.68, 2.244, 14.976], [7.618, 7.77, 10.543], [9.252, 4.658, 5.801], [2.946, 2.609, 7.572], [0.332, 9.541, 6.14], [4.265, 7.616, 12.664], [2.288, 4.052, 7.9], [7.985, 3.82, 6.333], [8.599, 2.178, 9.287], [7.779, 2.691, 10.547], [4.647, 9.438, 7.372], [2.767, 10.142, 9.435], [0.233, 6.815, 6.118], [1.908, 10.267, 8.09], [6.268, 4.406, 8.576], [8.918, 1.454, 7.889], [4.84, 5.424, 5.968], [1.755, 2.844, 13.91], [10.433, 8.205, 8.367], [7.798, 10.205, 14.722], [6.695, 3.821, 10.044], [7.622, 9.087, 7.646], [9.083, 7.036, 10.42], [4.16, 0.255, 6.519], [5.475, 5.844, 8.543], [1.746, 10.4, 11.52], [4.175, 7.852, 7.125], [10.364, 5.351, 6.756], [8.543, 8.26, 6.593], [1.026, 4.237, 6.899], [5.697, 4.408, 13.988], [0.883, 2.797, 12.555], [4.233, 2.712, 5.375], [9.064, 3.026, 11.509], [5.255, 3.833, 5.99], [3.056, 6.423, 16.929], [6.793, 1.148, 23.485], [9.576, 0.874, 18.494], [6.796, 4.648, 23.495], [1.542, 1.146, 23.486], [5.382, 6.227, 17.891], [2.838, 9.889, 23.117], [5.201, 3.115, 17.935], [6.775, 6.259, 19.359], [9.564, 2.896, 21.726], [0.266, 2.859, 17.966], [5.659, 4.682, 20.01], [0.337, 10.02, 15.094], [9.235, 8.148, 23.538], [6.842, 6.395, 21.533], [9.594, 4.834, 18.072], [7.892, 4.334, 18.972], [6.838, 9.898, 21.528], [4.119, 4.704, 17.168], [0.354, 4.668, 19.897], [1.813, 7.007, 14.512], [8.655, 6.712, 18.534], [6.842, 2.904, 21.531], [6.206, 0.718, 17.486], [1.774, 6.348, 19.427], [1.59, 6.392, 21.533], [2.84, 2.892, 23.119], [6.794, 8.149, 23.487], [6.646, 9.997, 19.154], [2.755, 3.059, 17.167], [8.09, 9.895, 23.112], [4.31, 9.891, 21.726], [0.176, 1.146, 22.012], [8.091, 2.894, 23.116], [9.07, 4.552, 16.266], [8.091, 6.395, 23.118], [2.839, 6.39, 23.121], [0.175, 8.145, 22.012], [3.984, 8.142, 23.544], [4.13, 1.375, 17.64], [3.988, 4.64, 23.545], [0.475, 1.185, 19.964], [5.424, 8.142, 22.016], [0.751, 5.997, 17.674], [4.313, 6.392, 21.733], [1.737, 3.056, 19.443], [1.542, 8.142, 23.488], [0.179, 4.645, 22.016], [7.97, 1.419, 19.413], [4.315, 8.026, 17.501], [9.235, 1.142, 23.537], [9.562, 9.896, 21.72], [6.294, 8.764, 17.389], [3.983, 1.137, 23.539], [1.593, 2.902, 21.532], [5.496, 1.12, 19.909], [2.921, 4.692, 19.214], [8.625, 9.526, 18.718], [6.142, 10.057, 15.848], [5.429, 4.644, 22.02], [5.908, 8.127, 19.845], [6.554, 2.888, 19.436], [5.618, 2.781, 13.741], [4.315, 2.895, 21.732], [1.588, 9.893, 21.53], [9.238, 4.643, 23.539], [5.424, 1.142, 22.014], [2.905, 1.402, 19.35], [2.19, 9.971, 19.494], [1.546, 4.645, 23.494], [10.069, 5.582, 13.778], [9.563, 6.395, 21.729], [7.017, 1.483, 11.3], [10.555, 8.175, 16.765], [2.099, 4.298, 14.463], [2.052, 0.678, 16.709], [1.263, 5.574, 13.576], [2.388, 8.703, 16.3], [1.446, 7.068, 16.321], [0.338, 7.951, 19.826], [7.285, 0.109, 12.659], [9.127, 1.229, 13.315], [9.461, 0.55, 14.966], [4.709, 8.66, 15.437], [8.808, 4.964, 14.647], [7.24, 4.799, 14.084], [3.175, 8.467, 14.036], [4.906, 4.687, 15.377], [9.739, 8.152, 18.392], [1.264, 2.25, 16.584], [5.367, 0.219, 13.44], [9.303, 1.131, 16.594], [0.68, 9.93, 18.153]]}, "run_times": ["melt and quench of 2 cells with the learned potential PET-MAD, 64 runs (165 atoms): 2,112 to 6,407 s each on 4 vCPUs (AMD EPYC, Intel Xeon).", "r²SCAN relaxation, 128 runs (165 atoms): 99 to 1,020 s each on 16 vCPUs (AMD EPYC, Intel Xeon).", "HSE06 single point, 3 runs (165 atoms): 383 to 416 s each on 16 vCPUs (AMD EPYC)."]}